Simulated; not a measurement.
{"formula": "Mg2Ru5GeB2", "space_group": "P4/mbm", "property": "Mössbauer parameters", "of": {"nucleus": "99Ru"}, "method": {"name": "r²SCAN", "program": "dft", "known_error": "In our tests its isomer shifts missed 11 measured ones by 0.06 mm/s on average, of a range of 1.9."}, "notes": ["The parameters are for atoms at rest. Velocities are for the γ ray of 89.4 keV. The coupling is eQVzz, for the excited level's tabulated quadrupole moment Q of +231 mb (Stone, IAEA, INDC(NDS)-0833, 2021). A site's number counts its element's sites in the structure's order.", "The hyperfine field rests on the calculated magnetic order, leaves out its orbital and dipolar parts, which can be as large, and isn't given as a value. In our tests on two oxides, with parallel spins, it was 0.9 and 2.9 times the measured one.", "The isomer shift is against Ru metal, from the density at the nucleus by a straight line that is fitted to the measured shifts of 11 sites. Four of those are complex ions, which we calculated in salts of our own choice. We haven't compared this nucleus's calculated couplings with measured ones.", "The gradients are those of the magnetic state, whose order, uneven filling of the orbitals or slight distortion can give a site a gradient or an asymmetry that the structure's symmetry forbids."], "caution": "The crystal's structure or ground state is in some doubt; see the notes after the results.", "values": {"sites": {"Ru1": {"isomer_shift_mm_per_s": -0.23, "quadrupole_coupling_mm_per_s": -0.41, "Vzz_1e21_V_per_m2": -5.32, "asymmetry": 0.5, "Vzz_axis": "at right angles to c", "contact_hyperfine_field_T": null}, "Ru2": {"isomer_shift_mm_per_s": -0.37, "quadrupole_coupling_mm_per_s": 0.3, "Vzz_1e21_V_per_m2": 3.92, "asymmetry": 0.13, "Vzz_axis": "at right angles to c", "contact_hyperfine_field_T": null}}, "mean_isomer_shift_mm_per_s": -0.34}, "structure": {"cell": {"a": 9.305, "c": 2.936}, "sites": [["Mg", "4g", 0.1759, 0.6759, 0], ["Ru", "2c", 0, 0.5, 0.5], ["Ru", "8j", 0.0686, 0.2129, 0.5], ["Ge", "2a", 0, 0, 0], ["B", "4g", 0.3739, 0.8739, 0]], "relaxed_in": "r²SCAN", "starting_structure": "a calculated one from the Alexandria database"}, "ground_state": {"method": "r²SCAN", "program": "dft", "energy_above_hull_meV_per_atom": 56, "magnetic_order": "antiferromagnetic", "kind_of_order_is_decided_in_this_method": false}, "notes_on_the_results": {"notes": ["At Ru1, a coarser mesh of k-points changes the quadrupole coupling by 0.04 mm/s.", "At Ru1 the calculation gives a contact hyperfine field of size 3.1 T.", "At Ru2, a coarser mesh of k-points changes the quadrupole coupling by 0.04 mm/s.", "At Ru2 the calculation gives a contact hyperfine field of size 2.7 T.", "By Löwdin's projections, Ru1's d orbitals hold 7.46 electrons, and dxy + dx²−y² − (dxz + dyz)/2 − dz² is +0.36, with z along the axis of Vzz; Ru2's d orbitals hold 7.50 electrons, and dxy + dx²−y² − (dxz + dyz)/2 − dz² is −0.27, with z along the axis of Vzz. These counts move charge from anions to cations, so they compare only between sites with like neighbours, and to about 0.03 electron. A positive imbalance makes Vzz more positive, but uneven p orbitals, which aren't counted, often outweigh it.", "The remaining notes are on the crystal's structure and ground state.", "The magnetic order is undecided, since the lowest states are too close to rank with confidence. DFT often gives a metal weak moments that the real one lacks, so this one's may not be real."]}, "run_times": {"this_property": ["r²SCAN single point with electric field gradients, 2 runs (40 atoms, spin-polarised): 68 s (175 k-points) and 2.0 min (192 k-points) on 16 vCPUs (AMD EPYC).", "r²SCAN single point (40 atoms, 180 k-points, spin-polarised): 1.7 min on 16 vCPUs (AMD EPYC).", "Together these used 77 vCPU-minutes."]}}